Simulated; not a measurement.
{"step": "cyclo[C(CH3)(NCH3)N(CH3)SiH]* → SiHC(CH3)(NCH3)2*", "face": "Ni(111)", "about": "Part of a network of reactions for the thermal atomic layer deposition of Ni on itself. The slab was cut from the crystal at rev-vdW-DF2's lattice (a = 3.497 Å), and is 6.1 Å thick, with its lowest 50% of atoms held. It's a magnet in rev-vdW-DF2, with up to 0.7 μB on an atom, and the learned potentials that proposed its structures take no spin. In rev-vdW-DF2's tests of this slab with Cl, CO and an adatom, a finer k-mesh than the energies' moved an energy of adsorption by up to 0.01 eV (0.8%), a wider cell (where the site was the same) by 0.007 eV (0.4%), and more held layers by 0.01 eV (0.6%), where the percentages are of those energies' mean size. r²SCAN+rVV10 makes the clean slab a stronger magnet than rev-vdW-DF2 does (0.81 μB an atom against 0.65), and can stand apart on it: counted from CH₄ and H₂, it puts a C atom 0.48 eV higher, against at most 0.13 on the pure metals without spin.", "method": "Plane-wave PAW DFT in our DFT code. rev-vdW-DF2 made the structures and vibrations, from starts that learned potentials proposed, and r²SCAN+rVV10, optB88-vdW and RPBE are single points on those structures. optB88-vdW is close kin to rev-vdW-DF2, so their agreement shows little, and RPBE has no dispersion, so it binds large fragments too weakly. A star marks what is adsorbed. Each fragment is alone in its cell on a clean face, where a film that grows is crowded and rough. Energies are electronic, with no zero-point energy unless they say so. The slab is Ni64, with its lowest 32 atoms held, in a cell of 0.85 nm² by 25 Å, with a dipole correction. Its k-mesh is 2×2 shifted for structures and 3×3 shifted for energies, which are extrapolated from a Gaussian smearing of 0.2 eV. Each energy had a search for lower electronic states. rev-vdW-DF2's also tested for a magnet, and the other methods have spin only where it found one. Wavenumbers are with the slab held still, so by the reduced mass the stretch of a bond to one of its atoms is too low, by up to about half where that atom is much the lighter. Reactants and products are each at their lowest found, and apart, from runs that aren't among those timed here. Atoms count as bonded within 1.22 times the sum of their covalent radii plus 0.1 Å, and hollows of different stacking aren't told apart.", "search": "The learned potential PET-MAD began 36 scans and 80 guesses with the bonds half made, and refined the lowest. Another learned potential climbed from 32 copies of the lowest tops. DFT tried 1 of the lowest paths, and a lower one may exist. Moves between sites and conformers are taken to be faster than the step. One calculator jumped between all these structures, which is the likely cause of any warning on its trajectory's energy.", "known_errors": ["Against 15 barriers of small molecules on Ru, Rh, Ir and NiAl, derived from measurements (three are those of functionals that match molecular beams, one of them RPBE), the mean absolute error was 0.41 eV (46% of the mean size) in rev-vdW-DF2, 0.50 (55%) in r²SCAN+rVV10, 0.35 (39%) in optB88-vdW and 0.16 (18%) in RPBE. On average rev-vdW-DF2 put the 7 from the gas 0.56 eV (77%) too low, the 5 splittings on the surface 0.29 eV (31%) too low and the 3 recombinations 0.28 eV (22%) too high. In rev-vdW-DF2, 29 differences between them of over 0.2 eV (0.87 on average) were 58% off, and 86% had the right sign. So rev-vdW-DF2 missed our pass mark (0.2 eV and 25%, with differences under 50% off and 85% right in sign). RPBE met it. Trends between faces are barely tested. No measured case had a halogen, a precursor or a large ligand, or was on Mo or a silicide.", "A random 162 steps were searched again on PET-MAD alone, about three times as hard and from another seed. In rev-vdW-DF2 its top was over 0.1 eV lower (about 14% of a typical barrier) in 24, and that much higher in 11. Only 10 of the lower ones were converged saddles that lead to the products, and those were at most 0.5 eV lower.", "As a test of the program alone, VASP made r²SCAN+rVV10 single points on the same structures for 1099 steps of smaller fragments without spin. Its barriers differed from our DFT code's by a mean 0.004 eV (0.6% of their mean size), and by at most 0.03."], "outcome": "On the lowest proposed path DFT couldn't converge this step's saddle, so the barrier is only an estimate, which may be too high or too low. The top is no stationary point: DFT relaxed it with its reacting coordinates held where PET-MAD's path was highest, and with springs on any other bond within the adsorbate that was about to part. Its distances from the slab were held too, as a first relaxation slid away from that point or was otherwise unsound. ", "reaction_energy_eV": {"rev-vdW-DF2": 0.71, "r²SCAN+rVV10": 0.62, "optB88-vdW": 0.67, "RPBE": 0.84, "range": "0.22 eV, 31% of their mean size (0.09 eV without RPBE)", "signs": "agree"}, "in_rev-vdW-DF2": {"apart": {"cyclo[C(CH3)(NCH3)N(CH3)SiH]*": "N to 2 Ni; C to 1 Ni; Si to 3 Ni; H to 1 Ni", "SiHC(CH3)(NCH3)2*": "N to 2 Ni (×2); Si to 3 Ni"}, "at_the_top": {"bonds_to_the_slab_Å": {"N5–Ni(s)": [1.9, 1.92], "C6–Ni(s)": [2.08], "Si11–Ni(s)": [2.11, 2.19, 2.27], "H12–Ni(s)": [1.61]}, "own_bonds_Å": {"C1–N5": 1.48, "N5–C6": 1.49, "C6–C7": 1.53, "C6–Si11": 2.32, "Si11–H12": 1.71, "C6–N13": 1.41, "Si11–N13": 2.37, "N13–C14": 1.45}, "bader_charge_e": -0.02, "bader_charges_e": {"C1": 0.29, "N5": -0.93, "C6": 0.44, "C7": -0.0, "Si11": 1.11, "N13": -0.96, "C14": 0.34}, "work_function_eV": {"clean": 5.33, "with_it": 4.18}, "d_band_centre_of_the_bonded_atoms_when_clean_eV": -1.46, "moment_of_the_cell_μB": {"clean": 41.45, "with_it": 39.68}, "largest_move_of_a_slab_atom_Å": 0.19, "wavenumbers_cm-1": "299i 72 104 122 145 152 181 199 221 248 263 273 291 332 338 366 467 502 528 612 684 712 803 955 982 1004 1029 1047 1052 1101 1107 1175 1335 1365 1382 1384 1395 1418 1423 1428 1438 1443 2863 2866 2870 2932 2937 2947 2981 2993 3001", "structure_Å": "C1 0.00 0.00 2.58; H2 -0.63 -0.66 3.20; H3 0.78 -0.62 2.11; H4 0.50 0.75 3.22; N5 -0.82 0.67 1.55; C6 -1.92 1.47 2.17; C7 -1.35 2.73 2.84; H8 -2.15 3.40 3.19; H9 -0.75 2.46 3.72; H10 -0.70 3.29 2.15; Si11 -4.06 2.19 1.65; H12 -3.80 3.88 1.70; N13 -2.78 0.65 2.91; C14 -2.93 0.87 4.34; H15 -2.92 1.92 4.68; H16 -2.10 0.35 4.87; H17 -3.86 0.40 4.68; Ni(s) -0.01 1.57 0.09; Ni(s) -1.29 -0.52 0.12; Ni(s) -2.53 1.64 0.18; Ni(s) -5.11 1.55 -0.06; Ni(s) -3.76 3.82 0.09"}}, "notes": ["Past the top further bonds part, to give Me-amd* + H* + Si*, so the path doesn't end at the equation's products, and any backward rate follows only from detailed balance."], "run_times": ["a search for a fragment's poses with the learned potential PET-MAD (81 atoms): 1,151 s on 16 vCPUs (AMD EPYC).", "a search for a step's saddles with the learned potential PET-MAD (81 atoms): 5,444 s on 16 vCPUs (Intel Xeon).", "rev-vdW-DF2 search for a saddle and its ends in our DFT code, with the learned potential PET-MAD choosing the steps (81 atoms): 5,894 s on 16 vCPUs (AMD EPYC).", "rev-vdW-DF2 relaxation of a slab in our DFT code (64 atoms): 78 s on 16 vCPUs (AMD EPYC).", "rev-vdW-DF2 single point on a slab in our DFT code, with a search for lower electronic states, 3 runs (64 to 81 atoms): 123 to 246 s each on 16 vCPUs (AMD EPYC, Intel Xeon).", "r²SCAN+rVV10 single point on a slab in our DFT code, with a search for lower electronic states, 2 runs (64 to 81 atoms): 859 to 1,823 s each on 16 vCPUs (AMD EPYC, Intel Xeon).", "optB88-vdW single point on a slab in our DFT code, with a search for lower electronic states, 2 runs (64 to 81 atoms): 163 to 463 s each on 16 vCPUs (AMD EPYC, Intel Xeon).", "RPBE single point on a slab in our DFT code, with a search for lower electronic states, 2 runs (64 to 81 atoms): 187 to 221 s each on 16 vCPUs (AMD EPYC, Intel Xeon).", "searches for saddles and their ends with a learned potential, and not DFT (81 atoms): 51 s on one shared H100.", "rev-vdW-DF2 relaxation of a held top in our DFT code, with the learned potential PET-MAD choosing the steps (81 atoms): 98 s on 16 vCPUs (AMD EPYC).", "rev-vdW-DF2 force constants of an adsorbate by finite differences in our DFT code, 3 runs (81 atoms): 709 to 2,517 s each on 16 vCPUs (AMD EPYC, Intel Xeon)."]}